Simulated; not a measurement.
{"formula": "Ra2UHfO6", "space_group": "Fm-3m", "property": "refractive index and optical absorption", "method": {"name": "r²SCAN+U by independent particles, moved to HSE06's gap, without excitons, local fields, phonons or spin–orbit coupling", "program": "dft", "known_error": "We have no test on magnets, and in our tests on 54 other crystals with direct gaps over 1.2 eV, it missed the refractive index measured below the gap by 3% on average."}, "notes": ["In a magnet one shift for all transitions is crude, and those within an ion's own shell, which colour many such crystals, are missing. Its magnetic order, with its orbitals, has less symmetry than the given structure, and so adds to any difference between polarisations. Domains, or warmth, would average that part out. With uranium, spin–orbit coupling could lower the edge by anything from almost nothing to about 1.2 eV, and no value from this spectrum is corrected for that. If p, d or f levels of uranium form a band edge, spin–orbit coupling mixes them, which can brighten a weak or forbidden transition, though not one that parity forbids, and can shrink the spread between polarisations. r²SCAN+U misplaces the f levels of uranium, so the transitions from or to them are unreliable.", "Spin–orbit coupling, which is left out, splits a partly filled f shell, and may change the gap and this spectrum markedly.", "The onsets share the error of HSE06's gap. We have no test on such magnets, and in our tests on four magnetic dioxides of actinides HSE06 missed the measured gap by 0.3 eV on average.", "The remaining notes are on the crystal's structure and ground state.", "Nearly all the compounds of Ra from which the hull is built are copies of like elements' compounds, so a missing competing phase is likelier than usual.", "The ground state's moments on uranium are the spins alone, without the orbital moments that spin–orbit coupling brings. The real moments on uranium, and their order, may be quite different, or they may vanish.", "In our tests on UO₂, CeO₂ and CeF₃, the gap in r²SCAN+U was about 1 to 3 eV too narrow (against the measured gaps in Chen and Kaltsoyannis, J. Phys. Chem. C 126, 11426, 2022; Lukens et al., Chemical Science, 2023; and Itoh et al., Journal of Luminescence, 2009).", "With spin–orbit coupling a gap in r²SCAN+U is usually too narrow, so it needn't be nearer the real one than the gap without.", "r²SCAN+U can choose the wrong magnetic order, or give one to a crystal that really has none."], "caution": "Some of these results are doubtful; see the notes after them.", "values": {"refractive_index_at_long_wavelengths": 2.06, "electronic_permittivity": 4.23, "refractive_index_at_589_nm": 2.11, "abbe_number": null, "onset_of_direct_absorption_at_1_per_μm_eV": 2.86, "onset_above_band_gap_eV": 0.18, "onset_of_direct_absorption_at_10_per_μm_eV": 5.8, "direct_absorption_at_589_nm_per_μm": 0, "efficiency_of_an_ideal_solar_cell_0.5_μm_thick_by_direct_absorption_percent": 6.3}, "structure": {"cell": {"a": 8.71}, "sites": [["Ra", "8c", 0.25, 0.25, 0.25], ["U", "4a", 0, 0, 0], ["Hf", "4b", 0.5, 0.5, 0.5], ["O", "24e", 0.2591, 0, 0]], "relaxed_in": "r²SCAN+U (U = 1 eV on uranium)", "starting_structure": "a guess, made by putting other elements into another crystal's structure, with its cell estimated from like compounds, by learned potentials and a fit to DFT's volumes"}, "ground_state": {"method": "r²SCAN+U", "program": "dft", "energy_above_hull_meV_per_atom": 2, "magnetic_order": "antiferromagnetic"}, "notes_on_the_results": {"notes": ["Every transition is moved up by 0.91 eV, which makes the least direct gap 2.67 eV, as in HSE06. That is also its band gap.", "The transition across r²SCAN+U's least direct gap is forbidden or nearly so: its Kane energy 2|p|²/m is under 0.01 eV. No transition at that point up to 3.0 eV higher has a mean Kane energy of 1 eV.", "Some polarisation reaches 1 per μm at 2.85 eV, and at 3.36 eV all of them do, a spread of 0.51 eV.", "Up to 10 eV, the mean ε₂, smoothed by 0.1 eV, has peaks of 0.71 at 3.1 eV, 0.38 at 5.2 eV and 6.8 at 8.6 eV.", "The mean index rises by 0.0590 from 656 to 486 nm, for an Abbe number of 18.9, which doesn't count, since the crystal absorbs at or near those wavelengths.", "Sunlight (AM1.5G) offers 4.3 mA/cm² above the band gap of 2.67 eV, of which a film 500 nm thick on a mirror, with no reflection at its front, absorbs 2.9. With only the radiative loss of a perfect absorber with that gap, a film's efficiency would be 6.3%.", "The order of its spins splits polarisations that the given structure makes alike, so the spread of the onsets is unsure, and the birefringence may owe something to that order.", "The remaining notes are on the crystal's structure and ground state.", "An order of the f orbitals strains the crystal by up to 0.5% and shifts atoms by up to 0.01 Å, which is averaged out in the structure that is given."]}, "run_times": {"this_property": ["HSE06 single point with band energies, 2 runs (20 atoms, 16 k-points, bands at 2 k-points, spin-polarised): 5.7 to 8.8 min each on 32 vCPUs (Intel Xeon).", "PBEsol+U single point, 2 runs (20 atoms, 16 k-points, spin-polarised): 25 to 40 s each on 4 vCPUs (Intel Xeon).", "PBEsol+U search for the lowest filling of the orbitals (20 atoms, 16 k-points, spin-polarised, light settings): 7.1 min on 4 vCPUs (Intel Xeon).", "r²SCAN+U single point with independent-particle optics, 2 runs (20 atoms, 108 k-points, spin-polarised): 33 s (1 k-point for the optics, 85 empty bands) and 41 min (122 empty bands, k·p interpolation between the k-points) on 16 vCPUs (Intel Xeon).", "Together these used 19 vCPU-hours."]}}